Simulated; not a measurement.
{"formula": "PtIn10S10", "space_group": "Pbam", "property": "refractive index and optical absorption", "method": {"name": "r²SCAN+rVV10 by independent particles, moved to HSE06's gap, without excitons, local fields, phonons or spin–orbit coupling", "program": "dft"}, "notes": ["Coordinates of k are in the reciprocal axes of the conventional cell."], "caution": "Some of these results are doubtful; see the notes after them.", "values": {"refractive_index_at_589_nm": null, "onset_of_direct_absorption_at_1_per_μm_eV": null}, "structure": {"cell": {"a": 11.43, "b": 11.96, "c": 7.361}, "sites": [["Pt", "2a", 0, 0, 0], ["In", "4f", 0, 0.5, 0.2681], ["In", "4g", 0.1666, 0.1517, 0], ["In", "4h", 0.1419, 0.2197, 0.5], ["In", "8i", 0.1248, 0.9061, 0.2503], ["S", "4g", 0.1107, 0.6093, 0], ["S", "4h", 0.0752, 0.7671, 0.5], ["S", "4h", 0.2213, 0.0331, 0.5], ["S", "8i", 0.1678, 0.3244, 0.2193]], "relaxed_in": "r²SCAN+rVV10", "starting_structure": "a calculated one from the Open Quantum Materials Database"}, "ground_state": {"method": "r²SCAN+rVV10", "program": "dft", "energy_above_hull_meV_per_atom": 28, "magnetic_order": "none"}, "notes_on_the_results": {"notes": ["The unshifted direct gap is under 0.15 eV. The dipoles grow as one over that gap, and a shift doesn't shrink them, so the absorption near the edge can be far too high. So none of the figures in these notes is given as a value.", "Optical spectrum by independent particles, in the DFT code with r²SCAN+rVV10, without excitons, local fields, phonons or spin–orbit coupling. Every transition is moved up by 0.20 eV, which makes the least direct gap 0.35 eV, as in HSE06. That is also its band gap.", "The transition across r²SCAN+rVV10's least direct gap, at the zone-boundary point k = (0, 0, 0.5), is weak: its Kane energy 2|p|²/m is 0.52 eV, as a mean over polarisations (0.00 along a, 0.00 along b and 1.6 along c). The first one at that point whose mean Kane energy is 1 eV or more lies 1.02 eV higher.", "Averaged over polarisations, absorption reaches 1 per μm (10⁴ cm⁻¹) at 0.39 eV, which is 0.05 eV above the band gap of 0.35 eV, and 10 per μm at 1.55 eV. At 589 nm (2.10 eV) it is 5.6 per μm.", "Some polarisation reaches 1 per μm at 0.35 eV, and at 1.09 eV all of them do, a spread of 0.74 eV. By axis, it is first reached at 1.09 eV along a, 0.56 eV along b and 0.35 eV along c.", "Up to 7 eV, the mean ε₂, smoothed by 0.1 eV, has peaks of 3.4 at 1.5 eV, 8.5 at 3.2 eV and 11 at 4.8 eV.", "With the ions held, the mean permittivity is 10.67 in the static limit, for a long-wave index of 3.27 and a birefringence of 0.724. At 589 nm the mean refractive index is 3.12 (3.38 along a, 3.16 along b and 2.82 along c), with a birefringence of 0.565. That photon's energy lies above the direct gap, so the index there is the real part of a complex one, and can change fast with the wavelength. The mean index rises by 0.6988 from 656 to 486 nm, for an Abbe number of 3.0, which doesn't count, since the crystal absorbs at or near those wavelengths.", "Sunlight (AM1.5G) offers 67.8 mA/cm² above the band gap of 0.35 eV, of which a film 500 nm thick on a mirror, with no reflection at its front, absorbs 64.7. With only the radiative loss of a perfect absorber with that gap, the film's efficiency would be 6.8%.", "The shift exceeds the gap that it corrects, so the strength of the absorption near the edge is uncertain. If p, d or f levels of Pt form a band edge, spin–orbit coupling mixes them, which can brighten a weak or forbidden transition, though not one that parity forbids, and can shrink the spread between polarisations.", "The remaining notes are on the crystal's structure and ground state.", "The ground state's band edges weren't searched for again with spin–orbit coupling, so its gap with that may be too wide.", "In r²SCAN+rVV10, a gap as narrow as this crystal's is often half the real one, or less."], "on_the_method": {"known_error": "Our tests don't cover a spectrum that fails its checks."}}, "run_times": {"this_property": ["HSE06 single point with band energies, 3 runs (42 atoms, 4 k-points): from 25 s (bands at 4 k-points) to 56 s (bands at 6 k-points) on 32 vCPUs (AMD EPYC), summing to 1.8 min.", "HSE06 single point (42 atoms, 4 k-points): 34 s on 32 vCPUs (AMD EPYC).", "r²SCAN+rVV10 single point with independent-particle optics (42 atoms, 45 k-points, 402 bands, k·p interpolation between the k-points): 57 s on 16 vCPUs (AMD EPYC).", "r²SCAN+rVV10 single point with independent-particle optics (42 atoms, 45 k-points, 1 k-point for the optics, 62 empty bands): 67 s on 16 vCPUs (Intel Xeon).", "Together these used 1.8 vCPU-hours."]}}